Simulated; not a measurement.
{"formula": "BaMg2IrIn", "space_group": "P4/mmm", "property": "electric field gradients and quadrupole couplings", "method": {"name": "r²SCAN", "program": "dft", "known_error": "These runs use the DFT code's usual PAW data, as the ground state did."}, "notes": ["The gradients are for atoms at rest. Vzz is the tensor's principal value of largest size. A coupling is the size of eQVzz/h, for the isotope's tabulated quadrupole moment Q (Stone, IAEA, INDC(NDS)-0833, 2021).", "Spin–orbit coupling is left out, which can move the gradients at and beside Ir and In. In our tests it moved some heavy elements' by next to nothing, and Bi's in Bi₂Se₃ by over half.", "The gradients are those of the magnetic state, whose order, uneven filling of the orbitals or slight distortion can give a site a gradient or an asymmetry that the structure's symmetry forbids. Where it makes a site's atoms differ, the largest is given. An NQR line leaves out the hyperfine field of that order, which would split it."], "caution": "Some of these results are doubtful; see the notes after them.", "values": {"sites": {"Ba": {"Vzz_1e21_V_per_m2": -0.27, "asymmetry": 0.0, "isotope": "137Ba", "quadrupole_coupling_size_MHz": 1.54, "highest_NQR_line_MHz": 0.772}, "Mg": {"Vzz_1e21_V_per_m2": -4.64, "asymmetry": 0.21, "isotope": "25Mg", "quadrupole_coupling_size_MHz": 22.3, "highest_NQR_line_MHz": 6.64}, "Ir": {"Vzz_1e21_V_per_m2": -7.29, "asymmetry": 0.0, "Vzz_axis": "along c (towards a neighbouring In)", "isotope": "191Ir", "quadrupole_coupling_size_MHz": 144, "highest_NQR_line_MHz": 71.9}, "In": {"Vzz_1e21_V_per_m2": -34.4, "asymmetry": 0.0, "isotope": "115In", "quadrupole_coupling_size_MHz": 641, "highest_NQR_line_MHz": 107}}}, "structure": {"cell": {"a": 5.124, "c": 5.176}, "sites": [["Ba", "1a", 0, 0, 0], ["Mg", "2e", 0, 0.5, 0.5], ["Ir", "1d", 0.5, 0.5, 0.5], ["In", "1c", 0.5, 0.5, 0]], "relaxed_in": "r²SCAN", "starting_structure": "a calculated one from the Alexandria database"}, "ground_state": {"method": "r²SCAN", "program": "dft", "energy_above_hull_meV_per_atom": 50, "magnetic_order": "ferromagnetic", "kind_of_order_is_decided_in_this_method": false}, "notes_on_the_results": {"notes": ["By Löwdin's projections in the DFT code, Ir's d orbitals hold 8.52 electrons, and dxy + dx²−y² − (dxz + dyz)/2 − dz² is +0.29, with z along the axis of Vzz. These counts move charge from anions to cations, so they compare only between sites with like neighbours, and to about 0.03 electron. A positive imbalance makes Vzz more positive, but uneven p orbitals, which aren't counted, often outweigh it.", "The gradient at Ir is less sure than the known error says.", "At Ba, Mg and In, a coarser mesh of k-points may change the gradient by up to a quarter, or by 0.04 × 10²¹ V/m² where it is small.", "The remaining notes are on the crystal's structure and ground state.", "DFT often gives a metal weak moments that the real one lacks, so this one's may not be real."]}, "run_times": {"this_property": ["r²SCAN single point with electric field gradients (5 atoms, 2,816 k-points, spin-polarised): 4.3 min on 4 vCPUs (Intel Xeon).", "r²SCAN single point with electric field gradients on a coarser k-mesh as a check (5 atoms, 1,372 k-points, spin-polarised): 83 s on 4 vCPUs (Intel Xeon).", "r²SCAN single point (5 atoms, 640 k-points, spin-polarised): 56 s on 4 vCPUs (Intel Xeon).", "Together these used 27 vCPU-minutes."]}}